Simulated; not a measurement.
{"material": "ScRu on O-terminated diamond(001)", "family": "contacts to diamond", "design": {"semiconductor": "diamond", "face": "(001)", "contact": "ScRu", "termination": "O"}, "name": "ScRu on O-terminated diamond(001)", "semiconductor": "diamond", "semiconductor_face": "(001)", "contact": "ScRu", "contact_structure": "relaxed from COD 1523180", "contact_space_group": "Pm-3m", "spin": "none, so any magnetic order is left out", "terminating_element": "O", "segregated_element": null, "method": "Periodic cells of alternating semiconductor and contact, each with two interfaces and its own orientation of the contact, which takes the strain. The learned potential PET-MAD chose each cell's endings and arrangement. Our DFT code then relaxed all but the semiconductor's middle in r²SCAN (PAW, 480 eV). A barrier joins r²SCAN's Fermi level to the bulk's HSE06 band edges through the electrostatic potential in that middle, with spin–orbit coupling in the valence edge. It and the interface energy are means of the cell's two interfaces. The interface energy is against the bulk semiconductor and the strained contact, whose strain energy is the learned potential's, at the chemical potentials given, which are in the middle of any range that is left free, and against the pure element for any added atoms. That with no reservoir has each cell at the potentials that favour it least, of those that the two crystals allow. A relaxation has settled once its forces are under 0.12 eV/Å and the next step promises under 0.03 eV, or once they are under 0.35 eV/Å and two steps have gained under 0.03 eV.", "check_against_measurements": {"summary": "This method failed its comparison with measurements on such contacts. Against published hole barriers of 38 contacts on bare or terminated diamond, it was 0.62 eV off (root mean square), and 0.31 eV too high on average. The difference between two contacts or terminations was 0.66 eV off, which ties with the 0.67 eV of predicting none. Compounds and interface energies are unchecked. That comparison came before terminated faces were made to keep their order, and a rerun of most of those cases was no better. The calculated gap is 5.30 eV, against a measured 5.47 (as quoted by Baumann and Nemanich, Journal of Applied Physics 83, 2072, 1998). So these values are this method's, and aren't known to be a real contact's.", "properties": {}}, "notes": ["with one cell, the barrier is that of the arrangement found, and another search could give a different one", "the interface energy includes the added atoms' binding, against their own gas or crystal, so it can be negative", "every interface is clean and at 0 K; the search lets the outer 3 to 4 Å of each crystal mix, which for a reactive metal can take up most or all of the contact, as that may be only 11 Å thick", "the search is short and can miss the lowest arrangement, and the barriers have no image lowering or band bending", "the k-mesh is shifted to leave out the zone's centre, so states at a band's very edge aren't sampled; a negative barrier means that the Fermi level lies in the band, and its size is rough", "VASP supplied the band edges' small steps from the k-mesh to the true extrema, and the spin–orbit shift", "each face has one terminating atom for each of its outer atoms, and the search favoured arrangements that keep that layer on it under the contact"], "electron_barrier_eV": 3.96, "hole_barrier_eV": 1.34, "hse06_band_gap_eV": 5.3, "interface_energy_J_per_m2": -5.79, "interface_energy_with_no_reservoir_J_per_m2": -5.34, "values_are": "means over the cells", "cells_without_a_result": 0, "barrier_standard_error_eV": 0.52, "barrier_standard_error_is": "from the 0.52 eV by which such a contact's cells usually scatter", "chemical_potentials_against_the_elements_eV": {"C": 0.0, "Sc": -0.58, "Ru": -0.58}, "cells": [{"contact_face": "(100)", "contact_strains_percent": [-0.3, -0.3], "area_angstrom2": 50.7, "formula": "C144O16Ru20Sc25", "electron_barrier_eV": 3.96, "hole_barrier_eV": 1.34, "interface_energy_J_per_m2": -5.79, "k_mesh": [4, 4, 1], "largest_force_eV_per_angstrom": 0.217, "relaxation_settled": true, "thickest_mixed_layer_angstrom": 0.0, "contact_atoms": 45, "contact_atoms_over_3.6_angstrom_from_the_semiconductors": 35, "structure_from_the_learned_potential": {"lattice_angstrom": [[5.035, 5.035, 0.0], [-5.035, 5.035, 0.0], [-4.045, -0.751, 33.197]], "species": ["Sc", "Sc", "Sc", "Sc", "Sc", "Ru", "Ru", "Ru", "Ru", "Ru", "Sc", "Sc", "Sc", "Sc", "Sc", "O", "O", "O", "O", "O", "O", "O", "O", "C", "C", "C", "C", "C", "C", "C", "C", "C", "C", "C", "C", "C", "C", "C", "C", "C", "C", "C", "C", "C", "C", "C", "C", "C", "C", "C", "C", "C", "C", "C", "C", "C", "C", "C", "C", "C", "C", "C", "C", "C", "C", "C", "C", "C", "C", "C", "C", "C", "C", "C", "C", "C", "C", "C", "C", "C", "C", "C", "C", "C", "C", "C", "C", "C", "C", "C", "C", "C", "C", "C", "C", "C", "C", "C", "C", "C", "C", "C", "C", "C", "C", "C", "C", "C", "C", "C", "C", "C", "C", "C", "C", "C", "C", "C", "C", "C", "C", "C", "C", "C", "C", "C", "C", "C", "C", "C", "C", "C", "C", "C", "C", "C", "C", "C", "C", "C", "C", "C", "C", "C", "C", "C", "C", "C", "C", "C", "C", "C", "C", "C", "C", "C", "C", "C", "C", "C", "C", "C", "C", "C", "C", "C", "C", "O", "O", "O", "O", "O", "O", "O", "O", "Sc", "Sc", "Sc", "Sc", "Sc", "Ru", "Ru", "Ru", "Ru", "Ru", "Sc", "Sc", "Sc", "Sc", "Sc", "Ru", "Ru", "Ru", "Ru", "Ru", "Sc", "Sc", "Sc", "Sc", "Sc", "Ru", "Ru", "Ru", "Ru", "Ru"], "cartesian_positions_angstrom": [[-0.766, 2.816, -12.999], [3.291, 4.735, -12.995], [0.305, 5.792, -12.973], [-2.818, 6.793, -12.969], [1.261, 8.81, -12.923], [1.261, 3.778, -11.437], [2.392, 6.812, -11.435], [-0.704, 7.624, -11.427], [0.131, 0.744, -11.432], [-1.813, 4.961, -11.428], [-0.812, 3.298, -9.756], [3.335, 4.262, -9.754], [0.912, 5.941, -9.498], [-3.422, 6.651, -9.497], [1.263, 8.814, -9.413], [4.856, 4.971, -8.469], [-2.331, 2.589, -8.469], [-0.27, 4.87, -8.419], [-2.248, 7.731, -8.413], [0.192, 7.475, -8.286], [-2.702, 5.119, -8.285], [2.309, 5.131, -8.252], [0.218, 2.432, -8.254], [4.555, 5.03, -7.1], [-2.036, 2.53, -7.097], [-0.507, 5.008, -7.082], [-2.009, 7.603, -7.074], [-0.374, 7.546, -7.03], [-2.139, 5.056, -7.029], [-0.38, 2.498, -7.027], [2.901, 5.073, -7.023], [-2.442, 3.781, -6.244], [-0.095, 3.776, -6.228], [-0.074, 8.822, -6.238], [-0.081, 6.287, -6.238], [2.605, 3.801, -6.228], [-0.09, 1.246, -6.231], [-2.434, 6.314, -6.243], [2.598, 6.318, -6.228], [1.259, 8.818, -5.408], [1.256, 3.78, -5.411], [-3.78, 6.306, -5.417], [1.256, 6.288, -5.408], [-1.268, 3.776, -5.26], [3.783, 3.788, -5.264], [3.773, 6.293, -5.257], [-1.258, 6.296, -5.263], [1.253, 2.524, -4.488], [1.251, 7.552, -4.489], [1.262, 5.034, -4.488], [-3.772, 5.05, -4.49], [-1.255, 7.558, -4.408], [-1.259, 2.522, -4.404], [3.78, 5.037, -4.399], [-1.26, 5.034, -4.406], [0.0, 0.0, -3.561], [0.0, 2.518, -3.561], [-2.518, 2.518, -3.561], [-2.518, 5.036, -3.561], [2.518, 2.518, -3.561], [2.518, 5.036, -3.561], [0.0, 5.036, -3.561], [0.0, 7.553, -3.561], [0.0, 1.259, -2.67], [0.0, 3.777, -2.67], [-2.518, 3.777, -2.67], [-2.518, 6.294, -2.67], [2.518, 3.777, -2.67], [2.518, 6.294, -2.67], [0.0, 6.294, -2.67], [0.0, 8.812, -2.67], [-3.777, 3.777, -1.78], [1.259, 1.259, -1.78], [-1.259, 1.259, -1.78], [-1.259, 3.777, -1.78], [-1.259, 6.294, -1.78], [3.777, 3.777, -1.78], [1.259, 3.777, -1.78], [1.259, 6.294, -1.78], [-3.777, 5.036, -0.89], [1.259, 2.518, -0.89], [-1.259, 2.518, -0.89], [-1.259, 5.036, -0.89], [-1.259, 7.553, -0.89], [3.777, 5.036, -0.89], [1.259, 5.036, -0.89], [1.259, 7.553, -0.89], [-2.518, 2.518, 0.0], [-2.518, 5.036, 0.0], [0.0, 0.0, 0.0], [0.0, 2.518, 0.0], [0.0, 5.036, 0.0], [0.0, 7.553, 0.0], [2.518, 2.518, 0.0], [2.518, 5.036, 0.0], [-2.518, 3.777, 0.89], [-2.518, 6.294, 0.89], [0.0, 1.259, 0.89], [0.0, 3.777, 0.89], [0.0, 6.294, 0.89], [0.0, 8.812, 0.89], [2.518, 3.777, 0.89], [2.518, 6.294, 0.89], [-1.259, 1.259, 1.78], [-1.259, 3.777, 1.78], [-3.777, 3.777, 1.78], [1.259, 1.259, 1.78], [1.259, 3.777, 1.78], [1.259, 6.294, 1.78], [-1.259, 6.294, 1.78], [3.777, 3.777, 1.78], [-1.259, 2.518, 2.67], [-1.259, 5.036, 2.67], [-3.777, 5.036, 2.67], [1.259, 2.518, 2.67], [1.259, 5.036, 2.67], [1.259, 7.553, 2.67], [-1.259, 7.553, 2.67], [3.777, 5.036, 2.67], [0.0, 0.0, 3.561], [0.0, 2.518, 3.561], [-2.518, 2.518, 3.561], [-2.518, 5.036, 3.561], [2.518, 2.518, 3.561], [2.518, 5.036, 3.561], [0.0, 5.036, 3.561], [0.0, 7.553, 3.561], [0.014, 6.292, 4.453], [0.011, 8.811, 4.448], [-2.524, 6.296, 4.446], [-2.52, 3.773, 4.448], [0.009, 1.265, 4.447], [0.01, 3.776, 4.451], [2.511, 6.29, 4.445], [2.516, 3.781, 4.454], [-1.262, 6.288, 5.294], [-1.256, 3.77, 5.292], [-1.26, 1.256, 5.287], [-1.252, 8.812, 5.296], [1.26, 3.776, 5.379], [1.268, 6.292, 5.385], [1.269, 1.26, 5.384], [1.259, 8.807, 5.374], [3.792, 5.042, 6.148], [-1.25, 7.55, 6.157], [-1.264, 5.028, 6.153], [-1.256, 2.51, 6.146], [1.271, 2.522, 6.301], [-3.774, 5.03, 6.307], [1.264, 5.036, 6.307], [1.266, 7.546, 6.308], [2.62, 5.044, 7.116], [-0.088, 5.036, 7.114], [-0.08, 2.499, 7.114], [4.963, 5.037, 7.129], [-2.43, 7.568, 7.132], [-2.423, 2.528, 7.125], [-2.438, 5.029, 7.132], [-0.079, 7.532, 7.132], [2.911, 6.317, 7.914], [-0.373, 3.755, 7.912], [-2.135, 6.308, 7.911], [-0.365, 8.794, 7.916], [3.041, 3.811, 7.964], [-0.505, 6.257, 7.976], [-0.469, 1.248, 7.988], [-2.034, 3.781, 7.987], [2.312, 6.384, 9.141], [0.229, 3.687, 9.141], [-2.695, 6.373, 9.173], [0.196, 8.728, 9.175], [2.802, 3.947, 9.303], [-0.272, 6.121, 9.313], [-0.178, 1.186, 9.358], [-2.324, 3.843, 9.359], [-3.766, 5.036, 10.297], [0.915, 7.196, 10.382], [1.628, 2.874, 10.387], [3.343, 5.522, 10.644], [-0.805, 4.543, 10.647], [-1.818, 6.219, 12.318], [-0.709, 8.879, 12.318], [0.131, 2.001, 12.327], [-2.652, 3.032, 12.327], [1.259, 5.031, 12.329], [-3.781, 5.034, 13.814], [0.3, 7.05, 13.86], [2.213, 3.015, 13.865], [3.285, 5.993, 13.889], [-0.773, 4.073, 13.889], [0.238, 2.005, 15.449], [-0.752, 9.045, 15.44], [-1.781, 6.054, 15.44], [-2.767, 3.023, 15.436], [1.253, 5.03, 15.47], [3.268, 6.038, 17.049], [2.258, 3.018, 17.055], [-3.786, 5.034, 17.031], [0.24, 7.051, 17.037], [-0.764, 4.027, 17.044], [0.25, 1.996, 18.65], [-0.777, 9.077, 18.648], [-1.767, 6.047, 18.64], [-2.781, 3.021, 18.618], [1.238, 5.029, 18.652]]}, "structure_relaxed_in_r2scan": {"lattice_angstrom": [[5.035, 5.035, 0.0], [-5.035, 5.035, 0.0], [-4.031, -0.76, 33.306]], "species": ["Sc", "Sc", "Sc", "Sc", "Sc", "Ru", "Ru", "Ru", "Ru", "Ru", "Sc", "Sc", "Sc", "Sc", "Sc", "O", "O", "O", "O", "O", "O", "O", "O", "C", "C", "C", "C", "C", "C", "C", "C", "C", "C", "C", "C", "C", "C", "C", "C", "C", "C", "C", "C", "C", "C", "C", "C", "C", "C", "C", "C", "C", "C", "C", "C", "C", "C", "C", "C", "C", "C", "C", "C", "C", "C", "C", "C", "C", "C", "C", "C", "C", "C", "C", "C", "C", "C", "C", "C", "C", "C", "C", "C", "C", "C", "C", "C", "C", "C", "C", "C", "C", "C", "C", "C", "C", "C", "C", "C", "C", "C", "C", "C", "C", "C", "C", "C", "C", "C", "C", "C", "C", "C", "C", "C", "C", "C", "C", "C", "C", "C", "C", "C", "C", "C", "C", "C", "C", "C", "C", "C", "C", "C", "C", "C", "C", "C", "C", "C", "C", "C", "C", "C", "C", "C", "C", "C", "C", "C", "C", "C", "C", "C", "C", "C", "C", "C", "C", "C", "C", "C", "C", "C", "C", "C", "C", "C", "O", "O", "O", "O", "O", "O", "O", "O", "Sc", "Sc", "Sc", "Sc", "Sc", "Ru", "Ru", "Ru", "Ru", "Ru", "Sc", "Sc", "Sc", "Sc", "Sc", "Ru", "Ru", "Ru", "Ru", "Ru", "Sc", "Sc", "Sc", "Sc", "Sc", "Ru", "Ru", "Ru", "Ru", "Ru"], "cartesian_positions_angstrom": [[-0.767, 2.804, -13.001], [3.288, 4.745, -13.011], [0.333, 5.778, -13.087], [-2.85, 6.808, -13.081], [1.259, 8.809, -12.912], [1.261, 3.776, -11.467], [2.387, 6.827, -11.489], [-0.748, 7.467, -11.473], [0.14, 0.717, -11.489], [-1.774, 5.112, -11.472], [-0.835, 3.36, -9.789], [3.359, 4.198, -9.794], [0.971, 5.96, -9.461], [-3.482, 6.635, -9.467], [1.259, 8.815, -9.38], [4.877, 4.97, -8.469], [-2.356, 2.582, -8.472], [-0.25, 4.892, -8.419], [-2.262, 7.697, -8.418], [0.172, 7.48, -8.293], [-2.683, 5.109, -8.297], [2.361, 5.119, -8.283], [0.161, 2.433, -8.283], [4.562, 5.024, -7.097], [-2.044, 2.526, -7.098], [-0.502, 5.006, -7.083], [-2.012, 7.583, -7.081], [-0.381, 7.536, -7.03], [-2.133, 5.052, -7.033], [-0.4, 2.497, -7.036], [2.919, 5.055, -7.036], [-2.443, 3.776, -6.244], [-0.087, 3.77, -6.238], [-0.074, 8.812, -6.241], [-0.078, 6.276, -6.244], [2.604, 3.783, -6.238], [-0.077, 1.245, -6.242], [-2.436, 6.31, -6.244], [2.598, 6.306, -6.242], [1.26, 8.812, -5.425], [1.259, 3.778, -5.428], [-3.774, 6.299, -5.426], [1.26, 6.29, -5.426], [-1.262, 3.771, -5.26], [3.779, 3.778, -5.259], [3.778, 6.293, -5.261], [-1.257, 6.293, -5.262], [1.255, 2.521, -4.499], [1.254, 7.552, -4.499], [1.263, 5.034, -4.497], [-3.772, 5.036, -4.498], [-1.256, 7.552, -4.407], [-1.258, 2.516, -4.406], [3.776, 5.035, -4.407], [-1.262, 5.034, -4.408], [0.0, 0.0, -3.561], [0.0, 2.518, -3.561], [-2.518, 2.518, -3.561], [-2.518, 5.036, -3.561], [2.518, 2.518, -3.561], [2.518, 5.036, -3.561], [0.0, 5.036, -3.561], [0.0, 7.553, -3.561], [0.0, 1.259, -2.67], [0.0, 3.777, -2.67], [-2.518, 3.777, -2.67], [-2.518, 6.294, -2.67], [2.518, 3.777, -2.67], [2.518, 6.294, -2.67], [0.0, 6.294, -2.67], [0.0, 8.812, -2.67], [-3.777, 3.777, -1.78], [1.259, 1.259, -1.78], [-1.259, 1.259, -1.78], [-1.259, 3.777, -1.78], [-1.259, 6.294, -1.78], [3.777, 3.777, -1.78], [1.259, 3.777, -1.78], [1.259, 6.294, -1.78], [-3.777, 5.036, -0.89], [1.259, 2.518, -0.89], [-1.259, 2.518, -0.89], [-1.259, 5.036, -0.89], [-1.259, 7.553, -0.89], [3.777, 5.036, -0.89], [1.259, 5.036, -0.89], [1.259, 7.553, -0.89], [-2.518, 2.518, 0.0], [-2.518, 5.036, 0.0], [0.0, 0.0, 0.0], [0.0, 2.518, 0.0], [0.0, 5.036, 0.0], [0.0, 7.553, 0.0], [2.518, 2.518, 0.0], [2.518, 5.036, 0.0], [-2.518, 3.777, 0.89], [-2.518, 6.294, 0.89], [0.0, 1.259, 0.89], [0.0, 3.777, 0.89], [0.0, 6.294, 0.89], [0.0, 8.812, 0.89], [2.518, 3.777, 0.89], [2.518, 6.294, 0.89], [-1.259, 1.259, 1.78], [-1.259, 3.777, 1.78], [-3.777, 3.777, 1.78], [1.259, 1.259, 1.78], [1.259, 3.777, 1.78], [1.259, 6.294, 1.78], [-1.259, 6.294, 1.78], [3.777, 3.777, 1.78], [-1.259, 2.518, 2.67], [-1.259, 5.036, 2.67], [-3.777, 5.036, 2.67], [1.259, 2.518, 2.67], [1.259, 5.036, 2.67], [1.259, 7.553, 2.67], [-1.259, 7.553, 2.67], [3.777, 5.036, 2.67], [0.0, 0.0, 3.561], [0.0, 2.518, 3.561], [-2.518, 2.518, 3.561], [-2.518, 5.036, 3.561], [2.518, 2.518, 3.561], [2.518, 5.036, 3.561], [0.0, 5.036, 3.561], [0.0, 7.553, 3.561], [0.013, 6.294, 4.451], [0.011, 8.812, 4.448], [-2.526, 6.294, 4.45], [-2.526, 3.775, 4.451], [0.009, 1.26, 4.452], [0.009, 3.778, 4.449], [2.51, 6.293, 4.449], [2.512, 3.776, 4.453], [-1.258, 6.29, 5.293], [-1.257, 3.773, 5.294], [-1.259, 1.257, 5.296], [-1.251, 8.808, 5.297], [1.256, 3.78, 5.389], [1.265, 6.294, 5.39], [1.263, 1.26, 5.39], [1.255, 8.811, 5.39], [3.778, 5.036, 6.15], [-1.26, 7.548, 6.151], [-1.266, 5.028, 6.148], [-1.262, 2.515, 6.15], [1.258, 2.523, 6.317], [-3.776, 5.035, 6.316], [1.256, 5.035, 6.32], [1.258, 7.55, 6.318], [2.603, 5.046, 7.128], [-0.091, 5.031, 7.126], [-0.081, 2.507, 7.129], [4.962, 5.039, 7.132], [-2.438, 7.569, 7.132], [-2.441, 2.528, 7.133], [-2.445, 5.033, 7.134], [-0.08, 7.538, 7.134], [2.922, 6.316, 7.925], [-0.4, 3.758, 7.922], [-2.136, 6.309, 7.918], [-0.388, 8.798, 7.92], [3.016, 3.807, 7.968], [-0.507, 6.266, 7.969], [-0.472, 1.252, 7.987], [-2.041, 3.784, 7.983], [2.359, 6.379, 9.17], [0.158, 3.695, 9.17], [-2.687, 6.367, 9.181], [0.167, 8.739, 9.183], [2.768, 3.921, 9.304], [-0.255, 6.152, 9.306], [-0.16, 1.195, 9.36], [-2.357, 3.843, 9.354], [-3.776, 5.033, 10.268], [0.966, 7.213, 10.354], [1.547, 2.852, 10.347], [3.354, 5.451, 10.676], [-0.84, 4.616, 10.679], [-1.77, 6.376, 12.358], [-0.742, 8.735, 12.356], [0.134, 1.982, 12.373], [-2.654, 3.056, 12.373], [1.258, 5.033, 12.352], [-3.775, 5.035, 13.796], [0.333, 7.036, 13.963], [2.187, 3.031, 13.97], [3.287, 6.005, 13.885], [-0.768, 4.064, 13.894], [0.247, 1.999, 15.5], [-0.743, 9.054, 15.482], [-1.776, 6.046, 15.487], [-2.761, 3.033, 15.493], [1.26, 5.034, 15.539], [3.283, 6.031, 17.08], [2.271, 3.012, 17.137], [-3.782, 5.036, 17.052], [0.241, 7.053, 17.109], [-0.756, 4.024, 17.095], [0.265, 2.002, 18.701], [-0.768, 9.066, 18.707], [-1.758, 6.05, 18.688], [-2.772, 3.015, 18.65], [1.25, 5.016, 18.695]]}}], "notes_on_the_results": {"notes": ["the search could add or remove atoms at the chemical potentials given, as if from a reservoir, and the interface energy includes what that gained; had the two crystals been their only source, with pure elements left over, the same cells would give −5.34 J/m², or less if those elements reacted in turn"]}, "run_times": ["structure search with the learned potential PET-MAD (205 atoms): 1,975 s on 16 vCPUs (AMD EPYC).", "r²SCAN relaxation in our DFT code (205 atoms): 519 s on 16 vCPUs (AMD EPYC).", "r²SCAN single point in our DFT code (205 atoms): 618 s on 16 vCPUs (AMD EPYC)."]}